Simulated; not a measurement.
{"material": "amorphous SiO₂/largely crystalline HfO₂ with an oxide layer of 50% Mg and 50% Th", "family": "dipole layers between amorphous silica and largely crystalline hafnia", "design": {"dopant": "Th", "codopant": "Mg", "share": 50}, "added_cations_1e14_per_cm2": {"Mg": 3.63, "Th": 3.63}, "method": "Learned potentials made this structure. NEP89 quenched the two films, and PET-MAD relaxed them, and then, with every mass set to 25 u, melted the middle of the stack at 5000 K, held it at 3200 K for 4.5 ps, cooled it to 1400 K in 9 ps and then to 100 K, and relaxed it. r²SCAN at 500 eV (PAW, Γ point, dipole correction) then relaxed it for up to 12 steps, towards 0.12 eV/Å. Atoms tagged 0 stayed where the potentials put them, and those tagged 2 moved as one body. The undoped stacks' and crystalline oxides' values were calculated beforehand in the DFT code, with the same PAW files. A threshold shift is the vacuum step of a blank, which is the same stack with a layer of HfO₂, less this stack's.", "check_against_measurements": "This method missed its check: for six elements, differences between mean shifts were 0.32 V off, where 0.25 was allowed and predicting no change gives 0.44. That supports a large change's direction, and not its size. The other quantities are unchecked. No measured shift was compared for Th.", "limits": "There is no silicon channel, gate metal or fixed charge, and the layer was put at the interface by hand. The potentials have no explicit long-range electrostatics. PET-MAD's energies favour large dipoles more than r²SCAN's do, so it probably exaggerates differences between layers. The slab's free faces can set its gap. The melt's height is fixed by an assumed volume for each oxide, which the added thickness mostly repeats.", "note": "This is one small glass. Its step scatters from glass to glass by 0.6 to 1.2 V, depending on the layer, so only the mean of many is a prediction. A state's shares are as the DFT code divides it among the atoms, and another division would give other shares.", "zero_of_the_shifts": "The blank only adds HfO₂ to HfO₂, which should shift nothing, yet its vacuum step lies 0.26 ± 0.05 V from that of the stack with no layer, for an unknown cause. So the zero of these shifts is unsure by about that much, and those from the blank were mostly more negative than the measured ones.", "threshold_shift_of_all_cells_V": {"mean": -0.279, "standard_error": 0.066, "cells": 128, "mean_from_the_stack_with_no_layer": -0.014}, "r2SCAN": {"vacuum_step_hafnia_less_silica_eV": -1.485, "slab_gap_eV": 3.756, "highest_filled_state_shares": {"O": 0.95, "Si": 0.05, "Hf": 0.0, "Th": 0.0, "Mg": 0.0}, "lowest_empty_state_shares": {"O": 0.39, "Si": 0.0, "Hf": 0.61, "Th": 0.0, "Mg": 0.0}, "threshold_shift_V": 0.096, "largest_force_left_eV_per_angstrom": 0.097, "dopants": {"Mg": {"effective_coordination_number": 3.91, "oxygen_bond_angstrom": 1.982, "share_of_its_oxygens_on_Si": 0.58, "share_of_its_oxygens_on_Hf": 0.33}, "Th": {"effective_coordination_number": 5.68, "oxygen_bond_angstrom": 2.335, "share_of_its_oxygens_on_Si": 0.17, "share_of_its_oxygens_on_Hf": 0.83}}, "Si_O_Si_bridges": 43, "oxygens_on_one_Si": 10, "O_O_bonds": 0}, "structure_from_the_learned_potentials": {"cell_angstrom": [10.5, 10.5, 29.0], "elements": "O O O Si O O Si Si O O O O O O Si O O Si Si O O O Si O O Si Si Si Si O O O Si Si O O O O O O O O O Si O Si O O O O O O Si Si Si O Si O Si O Si O O Si O Si Si O O O O O O O Hf O O O Hf O O O Hf O O O O Hf Hf Hf O Hf Hf Hf O Hf Hf O Hf O Hf Hf O O O Hf Hf O O O O O Hf O O O Hf O O O Hf Hf O Hf O Hf Hf O O O O O O O O O Hf O O O O O O O Th O Mg O Mg O Mg O Th O O O O Th O O O Mg Th O", "tags": "00101011101100111000011000001111010101111000110011001100011111110000110021212221121112122211212111211121221221111212221222212111111222112222121211111111111111111111", "positions_angstrom": [[1.993, 1.491, 8.866], [4.124, 2.274, 7.469], [1.497, 10.438, 11.509], [9.264, 4.665, 5.945], [8.318, 0.08, 10.524], [5.684, 2.677, 5.438], [4.61, 10.106, 9.509], [4.151, 2.5, 13.833], [8.694, 2.38, 9.248], [8.797, 4.752, 7.5], [9.768, 9.528, 12.548], [0.762, 5.84, 9.853], [2.145, 7.383, 7.93], [10.11, 0.345, 8.622], [7.233, 4.091, 11.296], [2.633, 5.511, 11.65], [3.699, 2.332, 12.272], [0.971, 0.713, 7.859], [4.201, 2.12, 5.864], [4.209, 0.537, 5.502], [8.827, 8.846, 5.955], [3.564, 3.366, 9.789], [8.592, 0.71, 9.048], [0.707, 1.694, 6.576], [6.186, 9.282, 5.934], [2.077, 8.446, 6.697], [9.853, 7.606, 6.265], [4.667, 9.713, 6.322], [4.466, 2.52, 10.862], [5.129, 9.264, 12.946], [8.377, 2.952, 11.677], [5.823, 3.291, 11.225], [0.854, 7.152, 8.894], [9.837, 3.022, 12.436], [7.365, 2.613, 7.569], [7.399, 5.284, 12.302], [4.688, 10.034, 7.911], [3.204, 9.425, 9.871], [2.471, 8.062, 12.027], [0.835, 8.376, 9.97], [9.104, 10.257, 18.008], [10.065, 7.369, 7.891], [2.804, 2.816, 5.291], [7.881, 3.848, 8.486], [4.764, 1.095, 10.132], [8.261, 9.947, 12.025], [1.689, 9.894, 7.301], [1.978, 3.761, 7.568], [0.244, 6.243, 12.628], [7.415, 8.527, 11.988], [3.549, 8.567, 6.021], [7.71, 10.076, 7.958], [0.508, 0.066, 12.777], [0.998, 5.405, 11.432], [2.926, 2.761, 8.436], [8.186, 3.61, 5.272], [1.425, 3.113, 6.182], [5.704, 9.18, 10.238], [3.483, 6.754, 12.256], [10.462, 1.57, 12.762], [5.808, 8.481, 11.692], [9.359, 3.624, 13.852], [7.649, 0.467, 13.118], [1.993, 9.081, 10.828], [9.304, 6.249, 5.528], [7.235, 2.443, 5.946], [7.643, 9.903, 6.347], [7.726, 0.898, 5.656], [7.317, 4.657, 9.714], [1.662, 5.838, 15.909], [0.268, 4.088, 5.612], [0.856, 7.983, 5.713], [8.254, 4.931, 23.676], [5.542, 5.046, 16.397], [1.709, 3.178, 23.3], [9.044, 6.767, 17.815], [8.251, 1.431, 23.671], [0.238, 10.179, 21.914], [9.624, 8.428, 22.201], [8.936, 8.412, 19.948], [7.605, 4.523, 17.852], [0.236, 3.18, 21.912], [7.394, 6.151, 16.417], [3.513, 10.486, 17.676], [6.854, 4.83, 20.139], [2.961, 10.186, 21.716], [3.714, 8.453, 19.826], [1.71, 10.179, 23.302], [1.71, 6.677, 23.295], [6.961, 6.678, 23.303], [8.862, 6.16, 15.182], [0.1, 1.19, 18.258], [4.376, 8.431, 22.198], [10.24, 8.485, 18.076], [3.004, 8.431, 23.668], [7.915, 10.405, 19.608], [5.579, 4.96, 18.524], [4.164, 4.951, 20.096], [6.957, 3.178, 23.3], [4.694, 3.191, 18.159], [8.251, 3.304, 19.524], [3.445, 4.884, 16.126], [0.561, 1.43, 23.728], [6.475, 6.907, 18.419], [3.004, 4.928, 23.666], [9.624, 1.429, 22.2], [2.478, 0.037, 15.77], [5.813, 8.432, 23.728], [5.486, 3.178, 21.91], [1.689, 1.701, 19.388], [0.272, 8.49, 16.21], [6.323, 9.85, 18.546], [2.84, 10.406, 19.587], [2.963, 6.68, 21.712], [1.01, 9.8, 18.974], [5.489, 6.68, 21.913], [4.371, 1.428, 22.2], [0.563, 4.932, 23.726], [3.833, 6.25, 17.919], [8.212, 10.179, 21.717], [6.959, 10.179, 23.3], [9.622, 4.929, 22.201], [8.254, 8.429, 23.674], [3.053, 3.178, 19.423], [0.563, 8.426, 23.726], [2.745, 6.514, 19.63], [8.074, 6.466, 19.634], [1.68, 4.752, 19.605], [7.572, 1.753, 15.989], [9.362, 1.413, 20.103], [7.051, 1.743, 19.126], [8.211, 6.679, 21.718], [0.238, 6.678, 21.906], [5.812, 4.929, 23.725], [3.083, 8.567, 15.664], [9.478, 5.018, 19.994], [4.375, 4.929, 22.196], [5.81, 1.428, 23.726], [2.957, 3.174, 21.713], [3.003, 1.43, 23.676], [2.353, 3.757, 17.37], [8.208, 3.182, 21.716], [1.098, 7.074, 18.67], [5.49, 10.18, 21.907], [5.912, 1.397, 17.071], [0.424, 3.888, 11.585], [8.945, 5.536, 13.395], [6.133, 7.553, 15.759], [5.925, 0.222, 13.971], [3.454, 1.301, 14.691], [4.728, 8.183, 14.51], [3.531, 6.708, 13.875], [4.907, 8.488, 17.468], [1.293, 10.0, 14.084], [3.613, 3.863, 14.484], [4.105, 1.425, 20.113], [0.98, 0.994, 16.552], [1.193, 7.548, 14.501], [5.73, 2.212, 14.048], [9.792, 3.036, 18.106], [5.362, 10.086, 15.76], [7.791, 2.29, 14.138], [0.345, 4.984, 17.735], [4.956, 7.06, 11.632]]}, "structure_after_r2SCAN": {"cell_angstrom": [10.5, 10.5, 29.0], "elements": "O O O Si O O Si Si O O O O O O Si O O Si Si O O O Si O O Si Si Si Si O O O Si Si O O O O O O O O O Si O Si O O O O O O Si Si Si O Si O Si O Si O O Si O Si Si O O O O O O O Hf O O O Hf O O O Hf O O O O Hf Hf Hf O Hf Hf Hf O Hf Hf O Hf O Hf Hf O O O Hf Hf O O O O O Hf O O O Hf O O O Hf Hf O Hf O Hf Hf O O O O O O O O O Hf O O O O O O O Th O Mg O Mg O Mg O Th O O O O Th O O O Mg Th O", "tags": "00101011101100111000011000001111010101111000110011001100011111110000110021212221121112122211212111211121221221111212221222212111111222112222121211111111111111111111", "positions_angstrom": [[1.993, 1.491, 8.866], [4.124, 2.274, 7.469], [1.299, 10.55, 11.321], [9.264, 4.665, 5.945], [8.245, 0.13, 10.51], [5.684, 2.677, 5.438], [4.579, 10.148, 9.505], [3.93, 2.68, 13.828], [8.704, 2.405, 9.245], [8.797, 4.752, 7.5], [9.644, 9.653, 12.552], [0.729, 5.835, 9.811], [2.145, 7.383, 7.93], [10.11, 0.345, 8.622], [7.087, 4.222, 11.246], [2.52, 5.647, 11.679], [3.564, 2.398, 12.256], [0.971, 0.713, 7.859], [4.201, 2.12, 5.864], [4.209, 0.537, 5.502], [8.827, 8.846, 5.955], [3.523, 3.412, 9.778], [8.587, 0.726, 9.031], [0.707, 1.694, 6.576], [6.186, 9.282, 5.934], [2.077, 8.446, 6.697], [9.853, 7.606, 6.265], [4.667, 9.713, 6.322], [4.386, 2.564, 10.87], [4.959, 9.512, 12.85], [8.248, 3.115, 11.615], [5.709, 3.378, 11.253], [0.854, 7.152, 8.894], [9.694, 3.205, 12.375], [7.365, 2.613, 7.569], [7.238, 5.442, 12.225], [4.688, 10.034, 7.911], [3.17, 9.48, 9.889], [2.362, 8.229, 12.087], [0.816, 8.367, 9.97], [8.783, 10.821, 17.815], [10.065, 7.369, 7.891], [2.804, 2.816, 5.291], [7.881, 3.848, 8.486], [4.725, 1.135, 10.15], [8.128, 10.075, 12.031], [1.689, 9.894, 7.301], [1.978, 3.761, 7.568], [0.093, 6.417, 12.518], [7.286, 8.654, 12.081], [3.549, 8.567, 6.021], [7.71, 10.076, 7.958], [0.355, 0.262, 12.601], [0.895, 5.519, 11.413], [2.926, 2.761, 8.436], [8.186, 3.61, 5.272], [1.425, 3.113, 6.182], [5.662, 9.195, 10.218], [3.331, 6.876, 12.328], [10.267, 1.727, 12.632], [5.693, 8.606, 11.718], [9.222, 3.841, 13.776], [7.528, 0.651, 13.076], [1.919, 9.174, 10.799], [9.304, 6.249, 5.528], [7.235, 2.443, 5.946], [7.643, 9.903, 6.347], [7.726, 0.898, 5.656], [7.215, 4.682, 9.644], [1.334, 6.314, 15.703], [0.268, 4.088, 5.612], [0.856, 7.983, 5.713], [7.887, 5.552, 23.468], [5.269, 5.614, 16.152], [1.343, 3.799, 23.092], [8.751, 7.398, 17.586], [7.885, 2.052, 23.464], [-0.129, 10.8, 21.707], [9.258, 9.049, 21.994], [8.652, 9.011, 19.773], [7.307, 5.092, 17.626], [-0.131, 3.801, 21.705], [7.186, 6.684, 16.194], [3.18, 10.948, 17.481], [6.543, 5.447, 19.91], [2.594, 10.807, 21.509], [3.419, 9.041, 19.65], [1.344, 10.8, 23.095], [1.344, 7.298, 23.088], [6.594, 7.3, 23.096], [8.763, 6.64, 15.004], [-0.246, 1.791, 18.036], [4.01, 9.052, 21.991], [9.954, 9.095, 17.912], [2.638, 9.052, 23.461], [7.594, 11.014, 19.41], [5.272, 5.549, 18.296], [3.867, 5.56, 19.884], [6.59, 3.799, 23.093], [4.386, 3.792, 17.916], [7.931, 3.904, 19.314], [3.214, 5.401, 15.842], [0.195, 2.051, 23.521], [6.207, 7.473, 18.176], [2.638, 5.549, 23.459], [9.257, 2.05, 21.993], [2.015, 0.36, 15.715], [5.446, 9.054, 23.521], [5.12, 3.799, 21.703], [1.385, 2.296, 19.119], [0.213, 9.193, 16.095], [5.977, 10.446, 18.45], [2.523, 11.009, 19.389], [2.596, 7.302, 21.505], [0.673, 10.418, 18.822], [5.122, 7.302, 21.706], [4.005, 2.049, 21.993], [0.197, 5.553, 23.518], [3.542, 6.81, 17.69], [7.845, 10.8, 21.51], [6.593, 10.8, 23.093], [9.256, 5.55, 21.994], [7.888, 9.05, 23.466], [2.733, 3.785, 19.179], [0.197, 9.047, 23.519], [2.462, 7.119, 19.414], [7.772, 7.078, 19.434], [1.384, 5.365, 19.416], [7.448, 2.276, 15.967], [9.033, 2.027, 19.902], [6.736, 2.357, 18.909], [7.844, 7.3, 21.51], [-0.128, 7.299, 21.699], [5.446, 5.55, 23.518], [2.884, 8.955, 15.523], [9.155, 5.641, 19.792], [4.009, 5.55, 21.989], [5.444, 2.049, 23.519], [2.591, 3.796, 21.506], [2.636, 2.052, 23.469], [2.043, 4.35, 17.179], [7.842, 3.804, 21.509], [0.806, 7.675, 18.475], [5.124, 10.801, 21.7], [5.641, 1.988, 16.844], [0.343, 4.008, 11.569], [8.795, 5.751, 13.301], [5.967, 8.051, 15.509], [5.804, 0.417, 13.901], [3.18, 1.573, 14.736], [4.42, 8.47, 14.387], [3.325, 6.833, 13.952], [4.678, 9.043, 17.294], [1.189, 10.29, 13.883], [3.445, 4.101, 14.399], [3.768, 2.04, 19.9], [0.594, 1.548, 16.323], [0.82, 7.944, 14.368], [5.518, 2.403, 14.076], [9.499, 3.648, 17.938], [5.297, 10.543, 15.724], [7.649, 2.524, 14.086], [0.078, 5.564, 17.548], [4.824, 7.192, 11.762]]}, "run_times": ["melt and quench of 2 cells with the learned potential PET-MAD, 64 runs (164 atoms): 2,047 to 6,307 s each on 4 vCPUs (AMD EPYC, Intel Xeon).", "r²SCAN relaxation, 128 runs (164 atoms): 174 to 1,179 s each on 16 vCPUs (AMD EPYC, Intel Xeon).", "HSE06 single point, 4 runs (164 atoms): 700 to 747 s each on 16 vCPUs (AMD EPYC)."]}